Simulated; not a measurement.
{"formula": "CoFeS4", "space_group": "P2/m", "property": "orbital make-up of the electronic states", "method": {"name": "r²SCAN, with Löwdin's projections of the states", "program": "our DFT code", "known_error": "In our tests on 61 crystals, our DFT code and VASP agreed within 0.05 eV on a centre and 1 point on a share nine times in ten, but another choice of orbitals often changes a share by 10 to 60% of itself, and typically moves a centre by 0.1 eV, or by 0.3 for an early metal's d and 0.7 for a metal's p."}, "notes": ["Our DFT code projects the states on free atoms' orbitals, made orthogonal by Löwdin's method, and our own script averages over energy, so counts and shares are approximate.", "A shell's centre is the mean energy of the middle 80% of its filled states, over all its element's atoms, and its marks are the means around their 10% and 90% points. Its count includes its share of the bonds, so a formally empty shell has one too.", "Energies are from the Fermi level, and states are counted down to −12 eV, or −17 for S 3p. A shell may have gaps between its marks, so its centre is a mean and needn't be a level. Weight in a distant band can pull a mark far out, and the centre too.", "Densities of states are of both spins, and are converged to about 5%, except beside narrow peaks and in dips. Those at the Fermi level are averaged over about 0.1 eV, so beside a steep edge they take in its tail.", "The rest of the states lies in shells that aren't named, such as most elements' outer s, or in no orbital, as between the atoms. Most metals' empty p shells aren't projected on, so their neighbours' counts and shares take in part of that weight.", "The remaining notes are on the crystal's structure and ground state.", "Without a U, r²SCAN can turn an insulating sulfide or selenide with moments into a metal, as r²SCAN did GaV₄S₈ in our tests, though most such metals had no gap in HSE06 either.", "r²SCAN can give a metal moments that are too large, or that the real one lacks, and can choose the wrong order."], "structure": {"cell": {"a": 4.489, "b": 3.427, "c": 5.435, "beta": 90.82}, "sites": [["Co", "1a", 0, 0, 0], ["Fe", "1h", 0.5, 0.5, 0.5], ["S", "2m", 0.1984, 0, 0.384], ["S", "2n", 0.3114, 0.5, 0.8797]], "relaxed_in": "r²SCAN", "starting_structure": "a calculated one from the Open Quantum Materials Database"}, "values": {"filled_shells": {"Co 3d": {"electrons_per_atom": 7.7, "centre_eV": -2.36, "lower_mark_eV": -5.1, "upper_mark_eV": -1.1}, "Fe 3d": {"electrons_per_atom": 6.8, "centre_eV": -2.24, "lower_mark_eV": -5.2, "upper_mark_eV": -1.2}, "S 3p": {"electrons_per_atom": 4.3, "centre_eV": -5.45, "lower_mark_eV": -8.6, "upper_mark_eV": -2.5}}, "states_at_the_fermi_level_per_eV_per_atom": 0.19, "mean_states_per_eV_per_atom_in_ranges_from_the_fermi_level": {"−1.5 to 0 eV": 0.45, "−0.3 to 0 eV": 0.23, "0 to 0.3 eV": 0.22, "0 to 1.5 eV": 0.55}, "shares_at_the_fermi_level_percent": {"Co 3d": 37, "S 3p": 36, "Fe 3d": 19, "the rest": 8}, "states_at_the_fermi_level_per_eV_per_atom_of_its_element": {"Co 3d": 0.42, "Fe 3d": 0.22, "S 3p": 0.1}}, "ground_state": {"method": "r²SCAN", "program": "our DFT code", "energy_above_hull_meV_per_atom": 18, "magnetic_order": "ferromagnetic"}, "notes_on_the_results": {"notes": ["Within 1.5 eV of the Fermi level the density of states, per eV and atom and averaged over about 0.1 eV, is highest (1.41) at −1.25 eV. It stays above half of that from −2.53 to −1.07 eV, which reaches beyond those 1.5 eV. Within 1.5 eV of the Fermi level it is lowest (0.098) at −0.85 eV."]}, "run_times": {"this_property": ["Our DFT code, r²SCAN single point with density of states (6 atoms, 560 k-points, 3,420-point k-mesh for the density of states, spin-polarised): 63 s on 16 vCPUs (Intel Xeon)."]}}